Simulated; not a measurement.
{"formula": "Li2ZrF6", "space_group": "P-31m", "property": "relaxed structure and formation energy", "method": {"name": "r²SCAN", "program": "dft", "known_error": "On oxides and halides in our tests, it missed measured formation enthalpies by 0.07 eV per atom and volumes by 1% on average. Its competing phases and elements may have used one too. Put on one zero, their energies agreed within 0.13 meV per atom in nine of ten, but about one magnetic run in fifty ended in another state."}, "notes": ["A learned potential took the relaxation's first steps, and DFT finished it. No distortion of lower symmetry was looked for, except any that an order of spins or orbitals brings, so the crystal may be unstable against one.", "The hull is built from a list of measured and predicted phases of these elements, in the same method. Most of those were relaxed by a learned potential and then loosely by DFT, which in a few left the potential's cell as it was.", "In our tests the cohesive energies of 22 transition metals missed by 0.4 eV per atom on average, and a compound carries its elements' errors in proportion.", "The formation energy is relative to bcc Li, ω-Zr (lower in r²SCAN than its usual form) and F₂ molecules.", "The gap of a halide in r²SCAN is typically 25 to 35% too narrow, by our tests."], "structure": {"cell": {"a": 4.951, "c": 4.642}, "sites": [["Li", "2c", "1/3", "2/3", 0], ["Zr", "1b", 0, 0, 0.5], ["F", "6k", 0.3304, 0, 0.2431]], "relaxed_in": "r²SCAN", "before_relaxation": {"source": "a measured one from the Crystallography Open Database", "space_group": "P-31m", "cell": {"a": 4.973, "c": 4.658}, "sites": [["Li", "2c", "1/3", "2/3", 0], ["Zr", "1b", 0, 0, 0.5], ["F", "6k", 0.3276, 0, 0.245]]}}, "values": {"formation_energy_eV_per_atom": -3.689, "energy_above_hull_meV_per_atom": 0, "cohesive_energy_eV_per_atom": 5.26, "band_gap_eV": 7.5, "gap_is_direct": false, "least_direct_gap_eV": 7.57, "density_g_per_cm3": 3.69, "volume_Å3_per_atom": 10.95, "magnetic_order": "none", "dimensions_of_bonding": 3, "is_polar": false, "nearest_neighbours_Å": {"Li–F": 2.01, "Zr–F": 2.02}, "neighbours": {"Li": "6 F at 2.01 Å [LiF₆ octahedron]", "Zr": "6 F at 2.02 Å [ZrF₆ octahedron]", "F": "2 Li at 2.01 Å and 1 Zr at 2.02 Å"}, "shortest_distances_of_other_pairs_Å": {"Li–Li": 2.86, "Li–Zr": 3.68}, "lowest_mixture_of_other_formulas": [{"formula": "Li4ZrF8", "space_group": "Pnma", "share_of_atoms": 0.722, "formation_energy_eV_per_atom": -3.538, "structure_is_from": "the Materials Project"}, {"formula": "ZrF4", "space_group": "P2_1/c", "share_of_atoms": 0.278, "formation_energy_eV_per_atom": -4.045, "structure_is_from": "the Materials Project"}], "energy_above_that_mixture_meV_per_atom": -10}, "measured": ["Measured at an unlisted temperature: a = 4.973 Å and c = 4.658 Å (Brunton, Acta Crystallographica B 29, 2294, 1973; COD 2106851). The relaxed volume is 1.2% smaller. In the measured cell, the relaxed fractional coordinates put every atom within 0.02 Å of its measured place.", "Measured: volume 11.12 Å³/atom (diffraction).", "Measured: volume 11.09 Å³/atom (diffraction)."], "notes_on_the_results": {"notes": ["Through its 6 F, Li shares edges with 3 Li, and corners with 6 Zr. Through its 6 F, Zr shares corners with 12 Li.", "Another structure of this formula, a measured one (COD 8100295) in space group P2_1/c, lies 4 meV per atom below the crystal, which counts as a tie, and its volume is about 4% smaller.", "The relaxed crystal is itself among the listed phases, one from the Materials Project, and the Materials Project or the COD lists a sample in its space group.", "No moments survive from a start with parallel spins.", "The band gap is indirect, from Γ to M. The least direct gap lies at a point near k = (0.44, 0, 0). Here k is in the reciprocal axes of the conventional cell."]}, "run_times": {"relaxation_and_ground_state": ["r²SCAN single point, 2 runs (9 atoms): 4 s (5×5×5 k-mesh, spin-polarised) and 5 s (8×8×8 k-mesh) on 4 vCPUs (AMD EPYC).", "r²SCAN relaxation (9 atoms, 5×5×5 k-mesh, 5 steps): 5 s on 4 vCPUs (AMD EPYC).", "r²SCAN single point with band energies, 3 runs (9 atoms, 5×5×5 k-mesh): from 3 s (bands at 46 k-points) to 5 s (bands at 106 k-points) on 4 vCPUs (AMD EPYC), summing to 11 s.", "Together these used 1.7 vCPU-minutes."]}}